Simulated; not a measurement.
{"title": "H₂O breaking the Si–Si back bond of (*Si)₂SiF₂, on Si(111), with one H on each top Si atom (after 1 HF)", "sort": "cleavage of a back bond", "process": "chemical etching, by neutral molecules or atoms in a vacuum, with no ions, light or solvent", "equation": "(*Si)₂SiF₂ + H₂O(g) → (*Si)SiF₂(OH) + *SiH", "notation": "A star marks an atom that is bound to the rest of the solid, a dot a dangling bond, and (g) one molecule or atom in the gas.", "surface": "Si(111), with one H on each top Si atom. On the reacting Si atom, F took the place of H. The surface had already been through (*Si)₃SiF + HF(g) → (*Si)₂SiF₂ + *SiH. Each earlier step gave the lowest such product that a search found, whatever its barrier.", "molecules": ["H₂O, water"], "series": [{"series": "A molecule breaks one of a surface atom's bonds (the proton's relay: none; the surface: Si(111), with one H on each top Si atom; the site: 1; the bond: to *Si (a back bond); the atom's end groups: F₂; the atom's bonds to the solid: 2; the earlier steps: 1 × HF)", "what_changes": "the etchant", "here": "H₂O"}, {"series": "A molecule breaks one of a surface atom's bonds (the etchant: H₂O; the proton's relay: none; the atom's end groups: F₂; the atom's bonds to the solid: 2; the earlier steps: 1 × HF; the kind of bond: one to the solid)", "what_changes": "the surface and its site, and where an atom has unlike bonds the one that breaks", "here": "Si(111), with one H on each top Si atom; site 1; (*Si)₂SiF₂; bond to *Si (a back bond)"}, {"series": "A molecule breaks one of a surface atom's bonds (the etchant: H₂O; the proton's relay: none; the surface: Si(111), with one H on each top Si atom; the site: 1; the atom's end groups at first: F; the kind of bond: one to the solid; the earlier steps' gas: HF)", "what_changes": "the number of earlier steps on that atom", "here": "1, (*Si)₂SiF₂, bond to *Si (a back bond)"}], "method": {"slab": "The slab was cut from the bulk crystal, with 3 bilayers and an H-capped back. The lowest bilayer and its H are held. For this record DFT relaxed all but the 27 held atoms of the slab's 74 (Si₅₄H₁₈F₂), in a periodic cell of 11.53 by 11.53 Å at 120° (1.15 nm²) that is 27.5 Å high.", "dft": "Plane-wave PAW DFT in our DFT code, with a cutoff of 570 eV (around which the plane waves fade out), a 2×2 mesh of k-points shifted from Γ by 0.5 and 0.5 of a step, Gaussian smearing of 0.01 eV and a dipole correction. Each gas is one molecule in a box, at the same cutoff. Structures were converged on r²SCAN+rVV10's own forces, to 0.03 eV/Å unless a doubt says otherwise, by our optimiser, in which a learned potential only chooses the next point. Each energy is then a single point with a search for lower electronic states, magnetic ones included. The values in HSE06-D3(BJ), rev-vdW-DF2, RPBE and ωB97M-V are such single points on r²SCAN+rVV10's structures, and not those methods' own minima or saddles. RPBE has no dispersion term, so can put a state that dispersion binds, as it does a large adsorbed molecule, far too high. VASP 6.6.1 repeated r²SCAN+rVV10's single points, with its own PAW datasets and a cutoff of 600 eV.", "search": "Paths were searched with the potential PET-MAD (PET-MAD-S 1.6, learned from r²SCAN without spin), with D3(BJ) added. From 2 choices of reacting atoms it relaxed 98 poses with the bonds half made, tried to climb from 4 of them to saddles, and drove the bonds from 10 other starts, and found 14 paths, repeats included. 2 of the lowest paths were then tried in DFT. The record gives one that runs downhill from the gas if there is one, and otherwise the lowest, preferring those without side reactions. Each saddle has a negative curvature in DFT, and was followed down on both sides. A lower path, or another reaction altogether, may exist. Any barrier between the gas and the path's start wasn't searched for in DFT. Beside those counts, a second search from 24 new starts, with another learned potential, offered DFT one further path. The path that is given came from it. The lowest product was also sought by a second search, from new starts.", "clusters": "A value “on a cluster” is the slab's in ωB97M-V, plus the named method's less ωB97M-V's on H14F2OSi6, which is cut from each structure around the reacting atoms, with H on its 10 cut bonds. A gas is its own cluster. Those runs are our DFT code's, all-electron and scalar-relativistic, with the functionals in x2c-TZVPPall with added diffuse functions, and with no counterpoise correction. CCSD(T) is on restricted Hartree–Fock orbitals, with a frozen core and frozen natural orbitals, in x2c-TZVPPall, and MP2 adds the step to x2c-QZVPPall with diffuse functions, without extrapolating. Whatever the cluster leaves out, such as most of a molecule's binding by dispersion, stays the hybrid's. As a test of the cut, the change from r²SCAN+rVV10 to ωB97M-V in the barrier differs by 0.00 eV between cluster and slab, or 0% of that value.", "zero_point_terms": "They are harmonic, from the vibrations of 13 atoms at and around the reacting bonds, with all the others held.", "warnings": "The optimiser's points go through the program's interface for dynamics, which can warn of a trajectory's energy whenever the search jumps to an unrelated structure. A real change of electronic state at a given structure shows against its single point, and is then listed as a doubt."}, "known_errors": ["Where 17 saddles from the same search were set against experiments, mostly for small molecules on silicon and metals, r²SCAN+rVV10's energy from the gas was off by 0.38 eV on average (70% of their mean size), and too low in 16. Against seven measured activation energies of eliminations from silanes, halodisilanes and germanes in the gas, r²SCAN+rVV10 with zero-point terms was off by 0.18 eV on average (8%), and missed our mark on the changes between like reactions (0.28 eV off, or about 100% of their mean size). On those molecules ωB97M-V (7%) and CCSD(T) (5%) met our marks. The highest step of one atom's removal didn't predict the measured activation energies of eight whole etches of Si and SiO₂, and missed our mark. Three of those, all by halogens or their atoms, had a stage for which no path to a stable product was found, and the other five were off by 0.8 eV on average (about 80%).", "In a random 44 steps with a whole barrier, a harder search from another seed moved that by a mean 0.04 eV (3%), and lowered no highest saddle by over 0.05 eV, but in two it found only a barrier 0.3 or 0.5 eV (5 or 48%) higher. Of eight with a partial or stray path, it lowered one by 1.05 eV (75% of those barriers' mean). Of 11 with no barrier, it gave a saddle in one. ", "Energies are electronic ones, extrapolated to no smearing, with no zero-point, thermal or entropy terms and no spin–orbit coupling. They hold for this slab and coverage, and the slab's size wasn't varied for this case.", "A surface that earlier steps prepared may not be in its lowest form. "], "reacting_bonds": {"mechanism_searched": "The reacting Si atom gains OH, and the Si atom from which it parts gains H.", "site_and_mechanism": "directly", "bonds_to_form": ["Si46–O75", "Si45–H76"], "bonds_to_break": ["O75–H76", "Si46–Si45"]}, "outcome": "One saddle was found on the path.", "values": [{"quantity": "barrier", "definition": "The energy of the saddle less that of the path's start.", "eV": {"r²SCAN+rVV10": 1.14, "CCSD(T) on a cluster": 1.44, "HSE06-D3(BJ)": 1.27, "rev-vdW-DF2": 1.17, "RPBE": 1.44, "ωB97M-V": 1.35, "r²SCAN+rVV10 in VASP": 1.15}, "agreement": "The slab's 4 methods with dispersion span 0.21 eV, or 18% of r²SCAN+rVV10's value.", "zero_point_term_to_add_eV": {"r²SCAN+rVV10": -0.11}}, {"quantity": "saddle's energy from the gas", "definition": "The energy of the saddle less that of the reactants apart. It's negative where the saddle lies below the gas's level.", "eV": {"r²SCAN+rVV10": 0.91, "CCSD(T) on a cluster": 1.24, "HSE06-D3(BJ)": 1.07, "rev-vdW-DF2": 0.97, "RPBE": 1.47, "ωB97M-V": 1.13, "r²SCAN+rVV10 in VASP": 0.91}, "agreement": "The slab's 4 methods with dispersion agree on the sign, and span 0.22 eV, or 24% of r²SCAN+rVV10's value. RPBE, without dispersion, has the same sign as r²SCAN+rVV10.", "zero_point_term_to_add_eV": {"r²SCAN+rVV10": -0.05}}, {"quantity": "reverse barrier", "definition": "The energy of the saddle less that of the path's end.", "eV": {"r²SCAN+rVV10": 1.7, "CCSD(T) on a cluster": 2.06, "HSE06-D3(BJ)": 1.7, "rev-vdW-DF2": 1.61, "RPBE": 1.68, "ωB97M-V": 2.0, "r²SCAN+rVV10 in VASP": 1.71}, "agreement": "The slab's 4 methods with dispersion span 0.39 eV, or 23% of r²SCAN+rVV10's value.", "zero_point_term_to_add_eV": {"r²SCAN+rVV10": -0.06}}, {"quantity": "largest rise", "definition": "Each method's own largest rise from one state to a later one, between the reactants and the products, among the states that it calculated. In r²SCAN+rVV10 it's from the path's start to the saddle.", "eV": {"r²SCAN+rVV10": 1.14, "CCSD(T) on a cluster": 1.44, "HSE06-D3(BJ)": 1.27, "rev-vdW-DF2": 1.17, "RPBE": 1.47, "ωB97M-V": 1.35, "r²SCAN+rVV10 in VASP": 1.15}, "agreement": "The slab's 4 methods with dispersion span 0.21 eV, or 18% of r²SCAN+rVV10's value.", "zero_point_term_to_add_eV": {"r²SCAN+rVV10": -0.11}}, {"quantity": "adsorption energy", "definition": "The energy of the path's start less that of the reactants apart. It's negative where the gas binds, before it reacts. Only places near the reacting sites were searched.", "eV": {"r²SCAN+rVV10": -0.23, "CCSD(T) on a cluster": -0.2, "HSE06-D3(BJ)": -0.2, "rev-vdW-DF2": -0.19, "RPBE": 0.03, "ωB97M-V": -0.22, "r²SCAN+rVV10 in VASP": -0.23}, "agreement": "The slab's 4 methods with dispersion agree on the sign, and span 0.04 eV, or 17% of r²SCAN+rVV10's value.", "zero_point_term_to_add_eV": {"r²SCAN+rVV10": 0.06}}, {"quantity": "reaction energy", "definition": "The energy of the path's end less that of the reactants apart. It's negative where the step releases energy. The product is the minimum in which this path ends, and may not be the lowest.", "eV": {"r²SCAN+rVV10": -0.79, "CCSD(T) on a cluster": -0.82, "HSE06-D3(BJ)": -0.63, "rev-vdW-DF2": -0.64, "RPBE": -0.21, "ωB97M-V": -0.87, "r²SCAN+rVV10 in VASP": -0.79}, "agreement": "The slab's 4 methods with dispersion agree on the sign, and span 0.24 eV, or 30% of r²SCAN+rVV10's value. RPBE, without dispersion, has the same sign as r²SCAN+rVV10.", "zero_point_term_to_add_eV": {"r²SCAN+rVV10": 0.01}}], "rate_constants": {"about": "log₁₀ of rates in s⁻¹ over one saddle at one site, by harmonic transition-state theory. Each takes its method's energies, and r²SCAN+rVV10's quantum vibrations of the atoms that the zero-point terms cover, with those under 50 cm⁻¹ raised to that. The spread is that of the methods with dispersion. It isn't the whole error, since tunnelling, other paths, anharmonic motion and the other atoms' entropy are left out. None is given where a barrier is too low for the theory, or from a molecule that the method binds by under 3kT. They haven't been checked against measurements, and aren't rates of growth or etching.", "tables": [{"of": "From the gas over the saddle. It's for a free site and an ideal gas at 1 Torr, and holds while adsorbed molecules mostly desorb again. None is given where they would mostly fill the site.", "rates": [{"celsius": 25, "log10_per_second": {"r²SCAN+rVV10": -11.9, "CCSD(T) on a cluster": -17.5, "HSE06-D3(BJ)": -14.7, "rev-vdW-DF2": -13.0, "RPBE": -21.4, "ωB97M-V": -15.6}, "spread_in_decades": 5.6}, {"celsius": 250, "log10_per_second": {"r²SCAN+rVV10": -5.9, "CCSD(T) on a cluster": -9.0, "HSE06-D3(BJ)": -7.4, "rev-vdW-DF2": -6.4, "RPBE": -11.3, "ωB97M-V": -8.0}, "spread_in_decades": 3.1}, {"celsius": 600, "log10_per_second": {"r²SCAN+rVV10": -2.5, "CCSD(T) on a cluster": -4.4, "HSE06-D3(BJ)": -3.4, "rev-vdW-DF2": -2.8, "RPBE": -5.7, "ωB97M-V": -3.7}, "spread_in_decades": 1.9}]}, {"of": "From the path's start over the saddle. The molecule can desorb instead, so this doesn't rank gases by how readily they react.", "rates": [{"celsius": 25, "log10_per_second": {"r²SCAN+rVV10": -6.0, "CCSD(T) on a cluster": -11.2, "HSE06-D3(BJ)": -8.2, "rev-vdW-DF2": -6.5, "RPBE": null, "ωB97M-V": -9.6}, "spread_in_decades": 5.2}, {"celsius": 250, "log10_per_second": {"r²SCAN+rVV10": 1.2, "CCSD(T) on a cluster": -1.8, "HSE06-D3(BJ)": -0.1, "rev-vdW-DF2": 0.9, "RPBE": null, "ωB97M-V": -0.9}, "spread_in_decades": 3.0}]}, {"of": "Backwards from the path's end over the saddle.", "rates": [{"celsius": 25, "log10_per_second": {"r²SCAN+rVV10": -15.4, "CCSD(T) on a cluster": -21.4, "HSE06-D3(BJ)": -15.3, "rev-vdW-DF2": -13.9, "RPBE": -15.1, "ωB97M-V": -20.4}, "spread_in_decades": 7.5}, {"celsius": 250, "log10_per_second": {"r²SCAN+rVV10": -3.4, "CCSD(T) on a cluster": -6.8, "HSE06-D3(BJ)": -3.4, "rev-vdW-DF2": -2.6, "RPBE": -3.3, "ωB97M-V": -6.3}, "spread_in_decades": 4.2}, {"celsius": 600, "log10_per_second": {"r²SCAN+rVV10": 2.9, "CCSD(T) on a cluster": 0.9, "HSE06-D3(BJ)": 3.0, "rev-vdW-DF2": 3.5, "RPBE": 3.0, "ωB97M-V": 1.3}, "spread_in_decades": 2.6}]}]}, "notes": ["A separate search over sites and conformers found no product of this equation alone that lies more than 0.05 eV below this path's.", "HSE06-D3(BJ)'s values are less sure, since the program warned of the saddle (dispersion reference change)."], "states": {"about": "All of these are r²SCAN+rVV10's, unless a key names another method. An atom's number is its place in the cell, and a bonded neighbour is any atom within about 1.3 times the sum of the covalent radii, which at a saddle can be a mere contact. Energies count from the surface before the step, with any arriving gas far away. An imaginary wavenumber is from DFT's curvature along a direction that the optimiser's model gave, so its size is a lower limit. Stiff vibrations are the harmonic ones above 1300 cm⁻¹, of the atoms around the reacting bonds alone. Bader's charges are left out where their basins were doubtful, and on a slab with covalent bonds between like atoms, where their signs can mislead. Löwdin's are on another scale, and are too positive by the electrons that their orbitals miss, as their mean shows. A slab's gap and edges are those of the whole thin slab at its k-points, surface states and underside included, so they aren't the material's own. Those points omit Γ, so they can overstate even the slab's gap, and serve only to compare states. Where a molecule has no bound empty level, its LUMO is a state of its box. The dipole is the whole cell's, and is positive where its positive end is on top.", "in_order": [{"state": "the surface before the step", "is": "a minimum", "lengths_Å": {"Si46–Si45": 2.36}, "stiff_vibrations_per_cm": [2154, 2172], "bonded_neighbours_Å": {"Si45": "Si48 2.34, Si54 2.35, Si46 2.36, Si30 2.38", "Si46": "F73 1.61, F72 1.62, Si45 2.36, Si43 2.36"}, "loewdin_charges_e": {"Si45": -0.06, "Si46": 1.19, "mean of all atoms": 0.04}, "gap_eV": {"r²SCAN+rVV10": 1.48, "HSE06-D3(BJ)": 1.9}, "band_edges_from_the_vacuum_eV": {"r²SCAN+rVV10": {"highest_filled": -5.38, "lowest_empty": -3.9}, "HSE06-D3(BJ)": {"highest_filled": -5.63, "lowest_empty": -3.73}}, "dipole_e_Å": -0.2}, {"state": "the arriving gas", "is": "a molecule of H₂O", "lengths_Å": {"O75–H76": 0.96}, "stiff_vibrations_per_cm": [1643, 3811, 3912], "bonded_neighbours_Å": {"O75": "H76 0.96, H77 0.96", "H76": "O75 0.96"}, "loewdin_charges_e": {"O75": -0.73, "H76": 0.43, "mean of all atoms": 0.04}, "homo_lumo_gap_eV": {"r²SCAN+rVV10": 7.22, "HSE06-D3(BJ)": 7.97}}, {"state": "the path's start", "is": "a minimum", "energy_eV": -0.23, "lengths_Å": {"Si46–O75": 3.53, "Si45–H76": 4.29, "O75–H76": 0.96, "Si46–Si45": 2.36}, "stiff_vibrations_per_cm": [1641, 2187, 2195, 3776, 3885], "bonded_neighbours_Å": {"Si45": "Si48 2.35, Si54 2.35, Si46 2.36, Si30 2.40", "Si46": "F73 1.61, F72 1.63, Si45 2.36, Si43 2.36", "O75": "H76 0.96, H77 0.96", "H76": "O75 0.96"}, "loewdin_charges_e": {"Si45": -0.04, "Si46": 1.16, "O75": -0.73, "H76": 0.42, "mean of all atoms": 0.04}, "gap_eV": {"r²SCAN+rVV10": 1.48, "HSE06-D3(BJ)": 1.9}, "dipole_e_Å": -0.06}, {"state": "the saddle", "is": "a saddle", "energy_eV": 0.91, "lengths_Å": {"Si46–O75": 1.77, "Si45–H76": 1.85, "O75–H76": 1.17, "Si46–Si45": 3.03}, "angles_deg": {"H76–O75–Si46": 88, "Si45–Si46–O75": 70, "O75–H76–Si45": 155, "Si46–Si45–H76": 43}, "imaginary_wavenumber_per_cm": 959, "stiff_vibrations_per_cm": [1458, 2137, 2161, 3627], "bonded_neighbours_Å": {"Si45": "H76 1.85, Si54 2.33, Si48 2.35, Si30 2.35", "Si46": "F72 1.60, F73 1.61, O75 1.77, Si43 2.37", "O75": "H77 0.97, H76 1.17, Si46 1.77", "H76": "O75 1.17, Si45 1.85"}, "loewdin_charges_e": {"Si45": -0.22, "Si46": 1.46, "O75": -0.61, "H76": 0.26, "mean of all atoms": 0.04}, "gap_eV": {"r²SCAN+rVV10": 1.36, "HSE06-D3(BJ)": 1.78}, "dipole_e_Å": -0.12}, {"state": "the path's end", "is": "a minimum", "energy_eV": -0.79, "lengths_Å": {"Si46–O75": 1.62, "Si45–H76": 1.48, "O75–H76": 2.58, "Si46–Si45": 3.91}, "stiff_vibrations_per_cm": [2133, 2170, 2251, 3845], "bonded_neighbours_Å": {"Si45": "H76 1.48, Si30 2.32, Si54 2.32, Si48 2.33", "Si46": "F72 1.59, F73 1.59, O75 1.62, Si43 2.37", "O75": "H77 0.96, Si46 1.62", "H76": "Si45 1.48"}, "loewdin_charges_e": {"Si45": 0.12, "Si46": 1.61, "O75": -0.73, "H76": -0.09, "mean of all atoms": 0.04}, "gap_eV": {"r²SCAN+rVV10": 1.5, "HSE06-D3(BJ)": 1.93}, "dipole_e_Å": -0.27}]}, "structures": {"about": "Positions in Å of the reacting groups and the atoms that hold them, with the vacuum along +z. The minima and saddles are r²SCAN+rVV10's. The slab is periodic in its plane, so two bonded atoms may be printed a cell apart.", "the path's start": "Si30 3.84 2.25 11.51; Si43 1.84 5.53 13.85; Si45 3.79 2.14 13.90; Si46 3.28 4.12 15.08; Si48 5.76 1.06 14.58; Si54 1.84 1.01 14.55; F72 2.27 3.62 16.26; F73 4.39 4.76 16.06; O75 3.86 1.70 17.58; H76 4.57 2.07 18.12; H77 3.18 2.38 17.56", "the saddle": "Si30 3.85 2.24 11.47; Si43 1.84 5.53 13.89; Si45 3.80 2.26 13.82; Si46 3.23 4.65 15.60; Si48 5.69 1.03 14.48; Si54 1.91 1.11 14.55; F72 2.24 3.83 16.54; F73 3.59 6.00 16.41; O75 4.70 3.83 16.15; H76 4.65 3.17 15.18; H77 5.51 4.36 16.23", "the path's end": "Si30 3.84 2.16 11.33; Si43 1.83 5.61 14.02; Si45 3.76 2.14 13.65; Si46 2.95 5.12 16.05; Si48 5.71 1.18 14.50; Si54 1.86 1.12 14.51; F72 1.78 5.37 17.10; F73 4.03 6.24 16.42; O75 3.53 3.67 16.50; H76 3.65 3.59 13.92; H77 4.41 3.41 16.22"}, "run_times": ["r²SCAN+rVV10 relaxation in our DFT code, with the learned potential PET-MAD choosing the steps, 11 runs (72 to 77 atoms): 26 to 134 s each on 16 vCPUs (AMD EPYC).", "r²SCAN+rVV10 single point in our DFT code, with a search for lower electronic states, 14 runs (72 to 77 atoms): 39 to 73 s each on 16 vCPUs (AMD EPYC).", "search for the lowest product with the learned potential PET-MAD and D3(BJ), 2 runs (74 to 77 atoms): 104 to 315 s each on 16 vCPUs (AMD EPYC, Intel Xeon).", "r²SCAN+rVV10 relaxation of a molecule in our DFT code, with the learned potential PET-MAD choosing the steps, 2 runs (2 to 3 atoms): 11 to 12 s each on 8 vCPUs (AMD EPYC).", "r²SCAN+rVV10 single point of a molecule in our DFT code, with a search for lower electronic states, 2 runs (2 to 3 atoms): 12 to 17 s each on 8 vCPUs (AMD EPYC).", "relaxations with the learned potential PET-MAD and D3(BJ) (74 atoms): 138 s on 8 vCPUs (AMD EPYC).", "search for the step's paths with the learned potential PET-MAD and D3(BJ) (77 atoms): 398 s on 16 vCPUs (Intel Xeon).", "starts for a second search with the learned potential PET-MAD and D3(BJ) (77 atoms): 162 s on 8 vCPUs (AMD EPYC).", "searches for saddles and their ends with a learned potential, and not DFT (77 atoms): 42 s on one shared H100.", "single points on a second search's paths with the learned potential PET-MAD and D3(BJ) (77 atoms): 35 s on 4 vCPUs (AMD EPYC).", "r²SCAN+rVV10 search for saddles and their ends in our DFT code, with the learned potential PET-MAD choosing the steps (77 atoms): 406 s on 16 vCPUs (AMD EPYC).", "first guesses at the step's saddles with the learned potential PET-MAD and D3(BJ) (77 atoms): 160 s on 16 vCPUs (Intel Xeon).", "relaxations with a learned potential, and not DFT (77 atoms): 28 s on one shared H100.", "checks of the proposed structures with the learned potential PET-MAD and D3(BJ) (77 atoms): 21 s on 8 vCPUs (AMD EPYC).", "rev-vdW-DF2 single point of a molecule in our DFT code, with a search for lower electronic states (3 atoms): 13 s on 8 vCPUs (AMD EPYC).", "RPBE single point of a molecule in our DFT code, with a search for lower electronic states (3 atoms): 6 s on 8 vCPUs (AMD EPYC).", "HSE06-D3(BJ) single point of a molecule in our DFT code, with a search for lower electronic states (3 atoms): 12 s on 8 vCPUs (AMD EPYC).", "ωB97M-V single point of a molecule in our DFT code, with a search for lower electronic states (3 atoms): 32 s on 8 vCPUs (AMD EPYC).", "rev-vdW-DF2 single point in our DFT code, with a search for lower electronic states (74 atoms): 50 s on 16 vCPUs (AMD EPYC).", "RPBE single point in our DFT code, with a search for lower electronic states (74 atoms): 28 s on 16 vCPUs (AMD EPYC).", "HSE06-D3(BJ) single point in our DFT code, with a search for lower electronic states (74 atoms): 22 s on one H200.", "ωB97M-V single point in our DFT code, with a search for lower electronic states (74 atoms): 40 s on one H200.", "rev-vdW-DF2 single points on 3 structures in our DFT code, with a search for lower electronic states (77 atoms): 102 s on 16 vCPUs (AMD EPYC).", "RPBE single points on 3 structures in our DFT code, with a search for lower electronic states (77 atoms): 77 s on 16 vCPUs (AMD EPYC).", "HSE06-D3(BJ) single points on 3 structures in our DFT code, with a search for lower electronic states (77 atoms): 54 s on one H200.", "ωB97M-V single points on 3 structures in our DFT code, with a search for lower electronic states (77 atoms): 132 s on one H200.", "r²SCAN+rVV10 force constants by finite differences in our DFT code, 4 runs (74 to 77 atoms): 357 to 625 s each on 16 vCPUs (AMD EPYC).", "r²SCAN+rVV10 force constants by finite differences in our DFT code (3 atoms): 34 s on 8 vCPUs (AMD EPYC).", "single points of a molecule or a capped cluster in HSE06-D3(BJ), ωB97M-V, r²SCAN+rVV10, in a triple-zeta basis, in our DFT code, 5 runs (3 to 23 atoms): 4 to 18 s each on 8 vCPUs (AMD EPYC).", "CCSD(T) of a molecule or a capped cluster in a triple-zeta basis, with MP2 in a quadruple-zeta one, in our DFT code, 4 runs (20 to 23 atoms): 140 to 162 s each on 16 vCPUs (AMD EPYC).", "CCSD(T) of a molecule or a capped cluster in a triple-zeta basis, with MP2 in a quadruple-zeta one, in our DFT code (3 atoms): 4 s on 8 vCPUs (AMD EPYC)."]}